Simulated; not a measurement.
{"formula": "Mg5GaAl2", "space_group": "Cmcm", "property": "relaxed structure and formation energy", "method": {"name": "r²SCAN", "program": "dft", "known_error": "On alloys and other crystals with few anions or none in our tests, it missed measured formation enthalpies by 0.05 eV per atom and volumes by 1.5% on average. Its competing phases and elements may have used any of our builds. Put on one zero, their energies agreed within 0.13 meV per atom in nine of ten, but about one magnetic run in fifty ended in another state."}, "notes": ["The hull is built from a list of measured and predicted phases of these elements, in the same method. Most of those were relaxed by a learned potential and then loosely by DFT, which in a few left the potential's cell as it was.", "The states at the Fermi level are averaged over about 0.1 eV.", "A label such as Mg1 counts that element's sites, in the structure's order.", "The formation energy is relative to hcp Mg, α-Ga and fcc Al.", "Our list of phases has no other structure of this formula, so none was compared."], "caution": "Some of these results are doubtful; see the notes after them.", "structure": {"cell": {"a": 3.174, "b": 11.098, "c": 18.099}, "sites": [["Mg", "4c", 0, 0.0777, 0.25], ["Mg", "8f", 0, 0.1369, 0.0145], ["Mg", "8f", 0, 0.4657, 0.1163], ["Ga", "4c", 0, 0.3401, 0.25], ["Al", "8f", 0, 0.265, 0.6399]], "relaxed_in": "r²SCAN", "before_relaxation": {"source": "a calculated one from the Alexandria database", "space_group": "Cmcm", "cell": {"a": 3.32, "b": 10.538, "c": 18.973}, "sites": [["Mg", "4c", 0, 0.029, 0.25], ["Mg", "8f", 0, 0.1381, 0.0278], ["Mg", "8f", 0, 0.4243, 0.11], ["Ga", "4c", 0, 0.3043, 0.25], ["Al", "8f", 0, 0.3005, 0.652]]}}, "values": {"formation_energy_eV_per_atom": 0.019, "energy_above_hull_meV_per_atom": 91, "cohesive_energy_eV_per_atom": 2.3, "band_gap_eV": 0.0, "states_at_fermi_level_per_eV_per_atom": 0.41, "unenhanced_sommerfeld_coefficient_mJ_per_K2_per_mol_of_atoms": 0.98, "density_g_per_cm3": 2.55, "volume_Å3_per_atom": 19.92, "magnetic_order": "none", "dimensions_of_bonding": 3, "is_polar": false, "nearest_neighbours_Å": {"Mg–Ga": 2.79, "Ga–Al": 2.8, "Mg–Al": 2.98}, "neighbours": {"Mg1": "3 Ga (1 at 2.91 and 2 at 3.08 Å), 4 Al at 3.09 Å and 6 Mg (4 at 3.15 and 2 at 3.17 Å)", "Mg2": "3 Al (2 at 2.98 and 1 at 3.14 Å) and 9 Mg at 3.02 to 3.17 Å [anticuboctahedron]", "Mg3": "1 Ga at 2.79 Å, 3 Al (1 at 3.02 and 2 at 3.04 Å) and 8 Mg at 3.07 to 3.17 Å [anticuboctahedron]", "Ga": "5 Mg (2 at 2.79, 1 at 2.91 and 2 at 3.08 Å), 4 Al at 2.80 Å and 2 Ga at 3.17 Å", "Al": "2 Ga at 2.80 Å, 8 Mg at 2.98 to 3.14 Å and 2 Al at 3.17 Å [anticuboctahedron]"}, "lowest_mixture_of_other_formulas": [{"formula": "Mg3Al2", "space_group": "P4_132", "share_of_atoms": 0.469, "formation_energy_eV_per_atom": -0.018, "structure_is_from": "OQMD"}, {"formula": "Mg5Ga2", "space_group": "Ibam", "share_of_atoms": 0.438, "formation_energy_eV_per_atom": -0.142, "structure_is_from": "the Materials Project"}, {"formula": "MgAl2", "space_group": "P6_3/mmc", "share_of_atoms": 0.094, "formation_energy_eV_per_atom": -0.012, "structure_is_from": "the Materials Project"}], "energy_above_that_mixture_meV_per_atom": 91}, "notes_on_the_results": {"notes": ["DFT reaches this structure both by itself and after a learned potential has taken the relaxation's first steps. No distortion of lower symmetry was looked for, except any that an order of spins or orbitals brings, so the crystal may be unstable against one.", "The crystal's relaxation moved far from the starting structure.", "No moments survive from a start with parallel spins."]}, "run_times": {"relaxation_and_ground_state": ["The learned potential PET-MAD, first guess at the structure, which DFT may not use (16 atoms): 16 s on 4 vCPUs (AMD EPYC).", "r²SCAN single point, 3 runs (16 atoms): from 14 s (96 k-points, light settings) to 20 s (40 k-points, spin-polarised) on 4 vCPUs (AMD EPYC), summing to 52 s.", "r²SCAN single point, 2 runs (16 atoms): 8 s (96 k-points, spin-polarised, light settings) and 10 s (320 k-points) on 16 vCPUs (AMD EPYC).", "r²SCAN relaxation, 4 runs (16 atoms): from 7 s (160 k-points, 2 steps) to 20 s (320 k-points, 7 steps) on 16 vCPUs (AMD EPYC), summing to 53 s.", "r²SCAN single point with band energies (16 atoms, 160 k-points, bands at 164 k-points): 14 s on 16 vCPUs (AMD EPYC).", "Together these used 27 vCPU-minutes."]}}